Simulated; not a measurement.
{"formula": "CaTiTeO6", "space_group": "P312", "property": "phonon spectrum", "method": {"name": "harmonic phonons by finite displacements in r²SCAN", "program": "The DFT code for the forces and phonopy 4.13 for the interpolation, with our own scripts for the force constants and sums", "known_error": "In our tests of r²SCAN on insulators without moments, the highest optical frequency at Γ, without any longitudinal shift, was typically 1.3% from the measured one (91 crystals) and the entropy at 298 K 1.2% (62), with nine in ten within about 6 and 4%, but one soft polar mode was 30% too low."}, "notes": ["The force constants are from frozen waves at 4 distinct wavevectors, on a superlattice that is at least 10 Å across.", "The LO–TO splitting is from Born charges and ε∞ found by perturbation theory with r²SCAN.", "The optical frequencies at Γ are without the shift of the longitudinal modes.", "The sums over the modes are given whether or not the crystal survives to each temperature, and leave out anharmonicity and thermal expansion.", "An instability between the calculated wavevectors could be missed, as could a weak one to a uniform strain.", "The Debye temperature is that of a Debye spectrum with the same mean frequency, and can lie far from the usual one, which rests on the sound waves.", "The dispersion's lines are in the reciprocal axes of the conventional cell, and run from Γ up to the wave that doubles the primitive cell. A point with * is interpolated, which is least sure for the lowest branches, and can make a real mode imaginary. At ζ = 0 the longitudinal modes have their shift for that direction.", "The values leave out spin–orbit coupling.", "The remaining notes are on the crystal's structure and ground state.", "In a wide-gap oxide of Ti, V, Nb, Ta, Mo or W, the gap in r²SCAN is typically 0 to 15% below the measured edge of absorption, by our tests."], "values": {"has_imaginary_modes": false, "highest_frequency_cm-1": 747, "optical_frequencies_at_gamma_cm-1": [114, 191, 191, 192, 235, 235, 279, 316, 316, 336, 366, 366, 439, 439, 499, 499, 528, 580, 580, 620, 661, 679, 679, 695], "highest_longitudinal_frequency_at_gamma_cm-1": 747, "frequencies_at_zone_boundary_cm-1": {"L": [69, 86, 129, 173, 177, 190, 212, 212, 244, 274, 281, 307, 312, 367, 398, 456, 473, 486, 560, 568, 601, 617, 632, 663, 686, 693, 702], "M": [75, 105, 127, 153, 169, 197, 212, 226, 250, 260, 300, 308, 312, 368, 382, 449, 489, 496, 519, 584, 595, 611, 646, 669, 678, 710, 724], "A": [76, 76, 112, 138, 170, 170, 210, 210, 269, 276, 315, 326, 326, 369, 369, 448, 448, 492, 492, 562, 584, 584, 660, 674, 674, 695, 718]}, "dispersion_cm-1": {"(ζ, 0, 0)": {"ζ = 0": [0, 0, 0, 114, 191, 192, 201, 235, 236, 279, 316, 336, 354, 366, 380, 439, 480, 499, 528, 567, 580, 620, 659, 661, 679, 695, 747], "ζ = 1/4*": [53, 65, 120, 135, 179, 180, 190, 232, 245, 271, 310, 318, 344, 370, 378, 441, 485, 498, 523, 574, 589, 615, 653, 665, 678, 700, 739], "ζ = 1/2": [75, 105, 127, 153, 169, 197, 212, 226, 250, 260, 300, 308, 312, 368, 382, 449, 489, 496, 519, 584, 595, 611, 646, 669, 678, 710, 724]}, "(ζ, ζ, 0)": {"ζ = 0": [0, 0, 0, 114, 191, 192, 201, 235, 236, 279, 316, 336, 354, 366, 380, 439, 480, 499, 528, 567, 580, 620, 659, 661, 679, 695, 747], "ζ = 1/3*": [110, 121, 132, 146, 152, 204, 216, 220, 234, 271, 291, 309, 332, 348, 388, 453, 470, 513, 513, 595, 596, 613, 632, 664, 704, 706, 709], "ζ = 1/2": [75, 105, 127, 153, 169, 197, 212, 226, 250, 260, 300, 308, 312, 368, 382, 449, 489, 496, 519, 584, 595, 611, 646, 669, 678, 710, 724]}, "(0, 0, ζ)": {"ζ = 0": [0, 0, 0, 125, 191, 191, 226, 235, 235, 307, 316, 316, 336, 366, 366, 439, 439, 499, 499, 554, 580, 580, 661, 679, 679, 695, 722], "ζ = 1/4*": [50, 51, 79, 131, 181, 182, 220, 225, 241, 296, 320, 323, 327, 367, 367, 438, 449, 493, 498, 558, 579, 585, 661, 676, 678, 695, 720], "ζ = 1/2": [76, 76, 112, 138, 170, 170, 210, 210, 269, 276, 315, 326, 326, 369, 369, 448, 448, 492, 492, 562, 584, 584, 660, 674, 674, 695, 718]}}, "density_of_states": {"bin_width_cm-1": 40, "percent_of_modes": [0, 3, 6, 5, 9, 8, 6, 7, 5, 6, 0, 6, 5, 3, 6, 6, 8, 8, 1]}, "mean_frequency_cm-1": 391, "mean_frequency_by_element_cm-1": {"Ca": 194, "Ti": 311, "Te": 248, "O": 461}, "debye_temperature_of_the_mean_frequency_K": 751, "widest_gap_cm-1": 34, "branch_groups": [{"branches": 15, "range_cm-1": [0, 402], "kinetic_energy_percent": {"O": 48, "Ca": 20, "Te": 16, "Ti": 16}}, {"branches": 12, "range_cm-1": [436, 747], "kinetic_energy_percent": {"O": 90}}], "zero_point_energy_meV_per_atom": 72.8, "vibrational_free_energy_meV_per_atom": {"50 K": 73, "100 K": 71, "200 K": 64, "298 K": 49, "600 K": -30, "1000 K": -190}, "vibrational_entropy_J_per_K_mol_atoms": {"50 K": 1.0, "100 K": 4.0, "200 K": 11.0, "298 K": 17.5, "600 K": 32.1, "1000 K": 44.1}, "isochoric_heat_capacity_J_per_K_mol_atoms": {"50 K": 2.3, "100 K": 6.8, "200 K": 13.9, "298 K": 18.2, "600 K": 22.8, "1000 K": 24.1}, "isochoric_specific_heat_at_298_K_J_per_g_K": 0.526, "mean_on_site_force_constant_N_per_m": {"Ca": 101, "Ti": 356, "Te": 750, "O": 233}, "rms_displacement_along_one_axis_at_298_K_Å": {"Ca": 0.087, "Ti": 0.08, "Te": 0.066, "O": 0.085}, "rms_displacement_along_one_axis_at_0_K_Å": {"Ca": 0.049, "Ti": 0.042, "Te": 0.03, "O": 0.055}, "rms_displacement_by_axis_at_298_K_Å": {"Ca": {"c": 0.078, "perpendicular to c": 0.092}, "Ti": {"c": 0.101, "perpendicular to c": 0.067}, "Te": {"c": 0.074, "perpendicular to c": 0.062}, "O": {"c": 0.088, "perpendicular to c": 0.084}}}, "structure": {"cell": {"a": 5.16, "c": 5.007}, "sites": [["Ca", "1a", 0, 0, 0], ["Ti", "1d", "1/3", "2/3", 0.5], ["Te", "1f", "2/3", "1/3", 0.5], ["O", "6l", 0.3758, 0.0061, 0.7131]], "relaxed_in": "r²SCAN", "starting_structure": "a calculated one, made by putting other elements into a structure from the Materials Project or the Crystallography Open Database and relaxing it with the learned potential PET-OMat"}, "ground_state": {"method": "r²SCAN", "program": "dft", "energy_above_hull_meV_per_atom": 0, "magnetic_order": "none"}, "notes_on_the_results": {"notes": ["The zone's boundary is listed only where a wave doubles the cell. The softest mode there has 33% of its kinetic energy on Ca, 24% on Te, 23% on Ti and 19% on O. Ca moves furthest."]}, "run_times": {"this_property": ["r²SCAN single point, 13 runs (9 atoms, 192 k-points): 11 to 17 s each on 4 vCPUs (AMD EPYC), summing to 3.3 min.", "r²SCAN single point, 34 runs (18 atoms, 96 k-points): 10 to 16 s each on 16 vCPUs (AMD EPYC), summing to 6.5 min.", "r²SCAN DFPT permittivity and Born charges with their ground state (9 atoms, 96 k-points, further k-points of its own for the field's response): 14 s on 4 vCPUs (AMD EPYC).", "phonopy, phonon spectrum and thermal properties from given force constants (9 atoms): 4 s on 4 vCPUs (AMD EPYC).", "phonopy, phonon density of states from given force constants (9 atoms): 3 s on 4 vCPUs (AMD EPYC).", "phonopy, phonon dispersion from given force constants (9 atoms): 2 s on 4 vCPUs (AMD EPYC).", "Together these used 2.0 vCPU-hours."]}}